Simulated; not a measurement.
{"formula": "Cs4B2S5", "space_group": "Cm", "property": "spin–orbit splittings at the band edges", "method": {"name": "r²SCAN with spin–orbit coupling", "program": "dft", "known_error": "In our tests on 11 semiconductors with no atom heavier than tellurium, r²SCAN's split-off energies were typically 5% under the measured ones (in Carrier and Wei, arXiv:cond-mat/0403409), while its gaps are usually too narrow, and its spin splittings have had only one test against measurement (Sakano et al., arXiv:1205.3005)."}, "notes": ["The bands, and so the gap, were made self-consistent with spin–orbit coupling, with no atom moved.", "Coordinates of k are in the reciprocal axes of the conventional cell.", "The remaining notes are on the crystal's structure and ground state.", "The gap in r²SCAN+rVV10 is typically 20 to 30% too narrow, by our tests."], "structure": {"cell": {"a": 11.63, "b": 7.331, "c": 8.706, "beta": 96.03}, "sites": [["Cs", "2a", 0, 0, 0], ["Cs", "2a", 0.1883, 0, 0.5085], ["Cs", "2a", 0.4587, 0, 0.3027], ["Cs", "2a", 0.6527, 0, 0.8092], ["B", "2a", 0.7684, 0, 0.2327], ["B", "2a", 0.9041, 0, 0.5675], ["S", "2a", 0.9178, 0, 0.3501], ["S", "4b", 0.2097, 0.2823, 0.1734], ["S", "4b", 0.4072, 0.2809, 0.6603]], "relaxed_in": "r²SCAN+rVV10", "starting_structure": "a calculated one from the Alexandria database"}, "values": {"r²SCAN_gap_without_the_coupling_eV": 2.08, "r²SCAN_gap_with_the_coupling_eV": 2.07, "valence_top_at": "near k = (0.18, 0, 0.24)", "conduction_bottom_at": "zone-boundary point k = (1, 0, −0.5)", "valence_spin_splitting_meV": 5, "conduction_spin_splitting_meV": 0, "conduction_spin_splitting_coefficient_α_eV_Å": "under 0.05"}, "ground_state": {"method": "r²SCAN+rVV10", "program": "dft", "energy_above_hull_meV_per_atom": 59, "magnetic_order": "none"}, "notes_on_the_results": {"notes": ["Without the coupling, neither edge is a threefold level that lies clear of the other bands, so no split-off energy is given.", "Spins at the valence edge: the band's two branches lie 5.2 meV apart. The edge is a valley away from the k-points at which time reversal makes them meet, so it has no linear coefficient.", "Spins at the conduction edge: the band's two branches lie within 1 meV of each other. Near the zone-boundary point k = (1, 0, −0.5) they have no splitting that is linear in k, or one with a coefficient under 0.05 eV Å. The fit gives about 0.019, which is too small to be resolved here."]}, "run_times": {"this_property": ["r²SCAN single point, 2 runs (11 atoms): 14 s (36 k-points) and 35 s (128 k-points) on 4 vCPUs (Intel Xeon).", "r²SCAN single point with band energies (11 atoms, 36 k-points, bands at 61 k-points): 12 s on 16 vCPUs (Intel Xeon).", "r²SCAN single point with band energies, 2 runs (11 atoms, 36 k-points): 18 s (bands at 11 k-points) and 20 s (bands at 22 k-points) on 4 vCPUs (Intel Xeon).", "r²SCAN+SOC single point with band energies (11 atoms, 36 k-points, with a search for the band edges over many further k-points): 71 s on 16 vCPUs (Intel Xeon).", "Together these used 28 vCPU-minutes."]}}